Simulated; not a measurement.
{"material": "monolayer WSe₂ on Cd(0001)", "family": "contacts to monolayer semiconductors", "design": {"channel": "WSe2", "contact": "Cd", "face": null}, "system": "monolayer WSe₂ on Cd(0001)", "channel": "WSe₂", "contact": "Cd", "contact_structure": "hcp", "contact_face": "(0001)", "method": "One unstrained sheet on a slab of the contact, relaxed in r²SCAN+rVV10 by our DFT code, with 0.1 eV of Gaussian smearing, from a structure that the learned potential PET-MAD had chosen and relaxed. The free sheet's HSE06 band edges, with spin–orbit shifts from r²SCAN in VASP, are placed by the electrostatic potential at the sheet's innermost atoms. The values are the cells' weighted mean.", "check_against_measurements": {"summary": "Against published spectra of 18 monolayers on clean conductors (such as those of Bruix et al.), hole barriers were 0.20 eV off (root mean square, and 0.64 at worst), and the change from one channel to another 0.13 eV off, while three monolayer transistors' electron barriers (Xing et al. and Liu et al.) were 0.16 to 0.63 eV under the calculated ones. The change from one contact to another is much less sure: in those spectra it was 0.23 eV off, no better than predicting no change (0.20), and in devices, mostly of thicker flakes that were calculated as one sheet, it was 0.34 eV off against 0.42, a gain that rests on one laboratory's series, with only 5 of 14 large calculated changes measured at half their size or more. One more measured contact gave no result, as its relaxation didn't settle. A later comparison, with one spectrum each of MoSSe, WSSe, PtTe₂, phosphorene, arsenene and PbI₂ (such as that of Sakano et al.), was worse: their hole barriers were 0.38 eV off (0.73 for phosphorene), and a change of channel 0.41 eV, against 0.73 for predicting none. Beyond those, only the dichalcogenides of Mo and W, PtSe₂, InSe and GaSe were compared. The other properties, the metallic compounds and most of the other contacts weren't.", "properties": {"electron barrier": {"bar": "missed, with an error of 0.23 eV in a change of contact in spectra, against 0.20 for predicting no change, though it met the bar in devices and, over all the spectra, for a change of channel", "least_change_taken_as_resolved": "0.45 eV"}, "hole barrier": {"bar": "missed, with an error of 0.23 eV in a change of contact in spectra, against 0.20 for predicting no change, though it met the bar in devices and, over all the spectra, for a change of channel", "least_change_taken_as_resolved": "0.45 eV"}}, "failed": {"a barrier's change between two contacts, against spectra": "an error in a change of 0.23 eV, against a bar of 0.40 and 0.20 for predicting no change, though it beat that against devices"}}, "limits": "This is an ideal, clean and static contact to an undoped sheet, unlike a metal that is evaporated straight onto one. The free sheet's edges are moved rigidly, which leaves out the contact's screening of the gap and the mixing of their states. Barriers read from transistors can be far lower. Only pure Fe, Co and Ni have spin, and no charge density wave is looked for. The sheet can shift one thin slab's work function by up to about 0.3 eV.", "definitions": "The electron barrier is the sheet's conduction edge less the Fermi level, and the hole barrier the Fermi level less its valence edge. The spacing is between the two facing planes of atoms. The work of separation parts the two without letting either relax.", "free_sheet": {"structure": "2H", "lattice_A": [3.299, 3.299], "ionisation_energy_eV": 5.229, "electron_affinity_eV": 3.48}, "values": {"electron_barrier_eV": 0.477, "hole_barrier_eV": 1.272, "work_function_of_slab_underside_eV": 3.861, "vacuum_level_change_on_adding_sheet_eV": 0.115, "rigid_work_of_separation_J_per_m2": 0.42, "spacing_between_outer_planes_A": 3.36}, "cells": [{"contact_thickness": "4 planes", "contact_strains": [-0.0129, -0.0129], "area_A2": 65.97, "weight": 0.5, "values": {"electron_barrier_eV": 0.513, "hole_barrier_eV": 1.237, "work_function_of_slab_underside_eV": 3.877, "vacuum_level_change_on_adding_sheet_eV": 0.138, "rigid_work_of_separation_J_per_m2": 0.436, "spacing_between_outer_planes_A": 3.345}, "largest_force_eV_per_A": 0.023, "structure_from_learned_potential": {"cell_A": [[-1.649, 8.57, 0.0], [-6.598, -5.714, 0.0], [0.0, 0.0, 29.548]], "symbols": ["W", "Se", "Se", "W", "Se", "Se", "W", "Se", "Se", "W", "Se", "Se", "W", "Se", "Se", "W", "Se", "Se", "W", "Se", "Se", "Cd", "Cd", "Cd", "Cd", "Cd", "Cd", "Cd", "Cd", "Cd", "Cd", "Cd", "Cd", "Cd", "Cd", "Cd", "Cd", "Cd", "Cd", "Cd", "Cd", "Cd", "Cd", "Cd", "Cd", "Cd", "Cd", "Cd", "Cd", "Cd", "Cd", "Cd", "Cd", "Cd", "Cd", "Cd", "Cd"], "positions_A": [[-8.232, -2.745, 20.88], [-8.23, -0.841, 22.547], [-8.231, -0.839, 19.22], [-9.882, 0.111, 20.88], [-9.879, 2.014, 22.547], [-9.878, 2.011, 19.218], [-6.582, 0.113, 20.879], [-6.581, 2.015, 22.546], [-6.576, 2.016, 19.218], [-8.231, 2.967, 20.877], [-8.232, 4.87, 22.546], [-8.233, 4.873, 19.219], [-3.28, 0.111, 20.879], [-3.281, 2.014, 22.548], [-3.278, 2.014, 19.219], [-4.931, 2.967, 20.88], [-4.933, 4.871, 22.548], [-4.933, 4.868, 19.22], [-6.583, 5.822, 20.88], [-6.581, 7.728, 22.547], [-6.58, 7.727, 19.223], [-1.101, 5.722, 15.942], [-3.296, 3.821, 15.76], [-0.54, 2.865, 15.934], [-5.501, 1.913, 15.915], [-2.746, 0.969, 15.909], [0.003, 0.01, 15.756], [-4.945, -0.939, 16.077], [-3.847, 6.685, 15.905], [-6.041, 4.774, 15.905], [-6.598, -1.27, 12.901], [-2.199, 2.539, 12.901], [-6.048, -4.126, 12.901], [-4.398, 0.635, 12.901], [-1.649, -0.317, 12.901], [-7.147, 1.587, 12.901], [-3.849, -2.222, 12.901], [-2.749, 5.396, 12.901], [-4.948, 3.492, 12.901], [-1.1, 5.714, 9.964], [-3.299, 3.809, 9.964], [-0.55, 2.857, 9.964], [-5.498, 1.904, 9.964], [-2.749, 0.952, 9.964], [0.0, 0.0, 9.964], [-4.948, -0.952, 9.964], [-3.849, 6.666, 9.964], [-6.048, 4.761, 9.964], [-6.598, -1.27, 7.0], [-2.199, 2.539, 7.0], [-6.048, -4.126, 7.0], [-4.398, 0.635, 7.0], [-1.649, -0.317, 7.0], [-7.147, 1.587, 7.0], [-3.849, -2.222, 7.0], [-2.749, 5.396, 7.0], [-4.948, 3.492, 7.0]]}, "structure_after_dft": {"cell_A": [[-1.649, 8.57, 0.0], [-6.598, -5.714, 0.0], [0.0, 0.0, 29.548]], "symbols": ["W", "Se", "Se", "W", "Se", "Se", "W", "Se", "Se", "W", "Se", "Se", "W", "Se", "Se", "W", "Se", "Se", "W", "Se", "Se", "Cd", "Cd", "Cd", "Cd", "Cd", "Cd", "Cd", "Cd", "Cd", "Cd", "Cd", "Cd", "Cd", "Cd", "Cd", "Cd", "Cd", "Cd", "Cd", "Cd", "Cd", "Cd", "Cd", "Cd", "Cd", "Cd", "Cd", "Cd", "Cd", "Cd", "Cd", "Cd", "Cd", "Cd", "Cd", "Cd"], "positions_A": [[-8.227, -2.742, 20.79], [-8.228, -0.837, 22.456], [-8.228, -0.835, 19.122], [-9.878, 0.114, 20.79], [-9.875, 2.018, 22.455], [-9.878, 2.016, 19.12], [-6.578, 0.116, 20.791], [-6.578, 2.02, 22.456], [-6.573, 2.018, 19.121], [-8.227, 2.971, 20.788], [-8.228, 4.874, 22.455], [-8.229, 4.878, 19.121], [-3.277, 0.114, 20.79], [-3.278, 2.018, 22.456], [-3.277, 2.018, 19.121], [-4.927, 2.97, 20.791], [-4.928, 4.875, 22.457], [-4.93, 4.873, 19.121], [-6.579, 5.825, 20.791], [-6.577, 7.732, 22.455], [-6.578, 7.731, 19.127], [-1.101, 5.713, 15.789], [-3.298, 3.809, 15.74], [-0.546, 2.856, 15.786], [-5.499, 1.903, 15.782], [-2.748, 0.954, 15.76], [0.0, -0.0, 15.692], [-4.947, -0.951, 15.905], [-3.85, 6.668, 15.763], [-6.047, 4.761, 15.773], [-6.598, -1.27, 12.913], [-2.199, 2.539, 12.913], [-6.048, -4.126, 12.913], [-4.398, 0.635, 12.913], [-1.649, -0.317, 12.913], [-7.147, 1.587, 12.913], [-3.849, -2.222, 12.913], [-2.749, 5.396, 12.913], [-4.948, 3.492, 12.913], [-1.1, 5.714, 10.066], [-3.299, 3.809, 10.066], [-0.55, 2.857, 10.066], [-5.498, 1.904, 10.066], [-2.749, 0.952, 10.066], [0.0, 0.0, 10.066], [-4.948, -0.952, 10.066], [-3.849, 6.666, 10.066], [-6.048, 4.761, 10.066], [-6.598, -1.27, 7.234], [-2.199, 2.539, 7.234], [-6.048, -4.126, 7.234], [-4.398, 0.635, 7.234], [-1.649, -0.317, 7.234], [-7.147, 1.587, 7.234], [-3.849, -2.222, 7.234], [-2.749, 5.396, 7.234], [-4.948, 3.492, 7.234]]}}, {"contact_thickness": "5 planes", "contact_strains": [-0.0129, -0.0129], "area_A2": 65.97, "weight": 0.5, "values": {"electron_barrier_eV": 0.441, "hole_barrier_eV": 1.308, "work_function_of_slab_underside_eV": 3.846, "vacuum_level_change_on_adding_sheet_eV": 0.093, "rigid_work_of_separation_J_per_m2": 0.404, "spacing_between_outer_planes_A": 3.375}, "largest_force_eV_per_A": 0.006, "structure_from_learned_potential": {"cell_A": [[-1.649, 8.57, 0.0], [-6.598, -5.714, 0.0], [0.0, 0.0, 32.532]], "symbols": ["W", "Se", "Se", "W", "Se", "Se", "W", "Se", "Se", "W", "Se", "Se", "W", "Se", "Se", "W", "Se", "Se", "W", "Se", "Se", "Cd", "Cd", "Cd", "Cd", "Cd", "Cd", "Cd", "Cd", "Cd", "Cd", "Cd", "Cd", "Cd", "Cd", "Cd", "Cd", "Cd", "Cd", "Cd", "Cd", "Cd", "Cd", "Cd", "Cd", "Cd", "Cd", "Cd", "Cd", "Cd", "Cd", "Cd", "Cd", "Cd", "Cd", "Cd", "Cd", "Cd", "Cd", "Cd", "Cd", "Cd", "Cd", "Cd", "Cd", "Cd"], "positions_A": [[-8.236, -2.789, 23.864], [-8.235, -0.885, 25.531], [-8.235, -0.882, 22.204], [-9.886, 0.065, 23.864], [-9.883, 1.97, 25.53], [-9.883, 1.966, 22.202], [-6.587, 0.068, 23.864], [-6.586, 1.972, 25.531], [-6.581, 1.971, 22.202], [-8.235, 2.923, 23.861], [-8.236, 4.826, 25.53], [-8.237, 4.829, 22.203], [-3.285, 0.066, 23.863], [-3.286, 1.97, 25.532], [-3.282, 1.969, 22.203], [-4.935, 2.923, 23.864], [-4.936, 4.826, 25.532], [-4.938, 4.823, 22.204], [-6.587, 5.778, 23.864], [-6.585, 7.684, 25.532], [-6.584, 7.683, 22.208], [-1.102, 5.718, 18.932], [-3.296, 3.818, 18.747], [-0.54, 2.862, 18.924], [-5.501, 1.91, 18.915], [-2.746, 0.967, 18.915], [0.003, 0.007, 18.746], [-4.946, -0.942, 19.055], [-3.847, 6.682, 18.909], [-6.04, 4.77, 18.908], [-6.598, -1.27, 15.899], [-2.199, 2.539, 15.899], [-6.048, -4.126, 15.899], [-4.398, 0.635, 15.899], [-1.649, -0.317, 15.899], [-7.147, 1.587, 15.899], [-3.849, -2.222, 15.899], [-2.749, 5.396, 15.899], [-4.948, 3.492, 15.899], [-1.1, 5.714, 12.941], [-3.299, 3.809, 12.941], [-0.55, 2.857, 12.941], [-5.498, 1.904, 12.941], [-2.749, 0.952, 12.941], [0.0, 0.0, 12.941], [-4.948, -0.952, 12.941], [-3.849, 6.666, 12.941], [-6.048, 4.761, 12.941], [-6.598, -1.27, 9.973], [-2.199, 2.539, 9.973], [-6.048, -4.126, 9.973], [-4.398, 0.635, 9.973], [-1.649, -0.317, 9.973], [-7.147, 1.587, 9.973], [-3.849, -2.222, 9.973], [-2.749, 5.396, 9.973], [-4.948, 3.492, 9.973], [-1.1, 5.714, 7.0], [-3.299, 3.809, 7.0], [-0.55, 2.857, 7.0], [-5.498, 1.904, 7.0], [-2.749, 0.952, 7.0], [0.0, 0.0, 7.0], [-4.948, -0.952, 7.0], [-3.849, 6.666, 7.0], [-6.048, 4.761, 7.0]]}, "structure_after_dft": {"cell_A": [[-1.649, 8.57, 0.0], [-6.598, -5.714, 0.0], [0.0, 0.0, 32.532]], "symbols": ["W", "Se", "Se", "W", "Se", "Se", "W", "Se", "Se", "W", "Se", "Se", "W", "Se", "Se", "W", "Se", "Se", "W", "Se", "Se", "Cd", "Cd", "Cd", "Cd", "Cd", "Cd", "Cd", "Cd", "Cd", "Cd", "Cd", "Cd", "Cd", "Cd", "Cd", "Cd", "Cd", "Cd", "Cd", "Cd", "Cd", "Cd", "Cd", "Cd", "Cd", "Cd", "Cd", "Cd", "Cd", "Cd", "Cd", "Cd", "Cd", "Cd", "Cd", "Cd", "Cd", "Cd", "Cd", "Cd", "Cd", "Cd", "Cd", "Cd", "Cd"], "positions_A": [[-8.231, -2.785, 23.75], [-8.231, -0.881, 25.416], [-8.231, -0.879, 22.081], [-9.881, 0.07, 23.75], [-9.879, 1.975, 25.415], [-9.882, 1.972, 22.079], [-6.582, 0.072, 23.75], [-6.582, 1.976, 25.415], [-6.577, 1.975, 22.08], [-8.231, 2.927, 23.748], [-8.232, 4.83, 25.415], [-8.232, 4.835, 22.08], [-3.28, 0.07, 23.75], [-3.281, 1.974, 25.416], [-3.28, 1.975, 22.08], [-4.931, 2.926, 23.751], [-4.932, 4.831, 25.416], [-4.934, 4.83, 22.081], [-6.582, 5.782, 23.751], [-6.581, 7.688, 25.415], [-6.581, 7.688, 22.085], [-1.101, 5.713, 18.711], [-3.299, 3.809, 18.675], [-0.546, 2.856, 18.709], [-5.5, 1.903, 18.709], [-2.748, 0.954, 18.695], [0.0, -0.0, 18.629], [-4.948, -0.952, 18.827], [-3.85, 6.669, 18.696], [-6.047, 4.761, 18.704], [-6.598, -1.27, 15.844], [-2.199, 2.539, 15.844], [-6.048, -4.126, 15.844], [-4.398, 0.635, 15.844], [-1.649, -0.317, 15.844], [-7.147, 1.587, 15.844], [-3.849, -2.222, 15.844], [-2.749, 5.396, 15.844], [-4.948, 3.492, 15.844], [-1.1, 5.714, 12.995], [-3.299, 3.809, 12.995], [-0.55, 2.857, 12.995], [-5.498, 1.904, 12.995], [-2.749, 0.952, 12.995], [0.0, 0.0, 12.995], [-4.948, -0.952, 12.995], [-3.849, 6.666, 12.995], [-6.048, 4.761, 12.995], [-6.598, -1.27, 10.143], [-2.199, 2.539, 10.143], [-6.048, -4.126, 10.143], [-4.398, 0.635, 10.143], [-1.649, -0.317, 10.143], [-7.147, 1.587, 10.143], [-3.849, -2.222, 10.143], [-2.749, 5.396, 10.143], [-4.948, 3.492, 10.143], [-1.1, 5.714, 7.301], [-3.299, 3.809, 7.301], [-0.55, 2.857, 7.301], [-5.498, 1.904, 7.301], [-2.749, 0.952, 7.301], [0.0, 0.0, 7.301], [-4.948, -0.952, 7.301], [-3.849, 6.666, 7.301], [-6.048, 4.761, 7.301]]}}], "run_times": ["starting structure from the learned potential PET-MAD, 2 runs (57 to 66 atoms): 27 to 29 s each on 16 vCPUs (AMD EPYC, Intel Xeon).", "r²SCAN+rVV10 relaxation in our DFT code, 2 runs (57 to 66 atoms): 1,004 to 1,135 s each on 16 vCPUs (AMD EPYC, Intel Xeon).", "r²SCAN+rVV10 single point in our DFT code, 2 runs (57 to 66 atoms): 277 to 432 s each on 16 vCPUs (AMD EPYC).", "r²SCAN+rVV10 single points on the whole and its two parts in our DFT code (57 atoms): 366 s on 16 vCPUs (Intel Xeon).", "r²SCAN+rVV10 single points on the whole and its two parts in our DFT code (66 atoms): 226 s on 16 vCPUs (Intel Xeon)."]}